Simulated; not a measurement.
{"formula": "Ni3Si", "space_group": "I4/mmm", "property": "electric field gradients and quadrupole couplings", "method": {"name": "r²SCAN", "program": "our DFT code", "known_error": "In our tests on 74 crystals, none a known magnet or with a U, 83 quadrupole couplings lay typically 10% from the measured ones, but small ones can be far off, and in four salts with nearly degenerate d orbitals Fe's Mössbauer splittings were mostly 1.6 to 3 times too large."}, "notes": ["The gradients are for atoms at rest. Vzz is the tensor's principal value of largest size. A coupling is the size of eQVzz/h, for the isotope's tabulated quadrupole moment Q (Stone, IAEA, INDC(NDS)-0833, 2021). A site's number counts its element's sites in the structure's order.", "The gradients are those of the magnetic state, whose order, uneven filling of the orbitals or slight distortion can give a site a gradient or an asymmetry that the structure's symmetry forbids. Where it makes a site's atoms differ, the largest is given. An NQR line leaves out the hyperfine field of that order, which would split it."], "caution": "Some of these results are doubtful; see the notes after them.", "structure": {"cell": {"a": 3.486, "c": 13.766}, "sites": [["Ni", "4c", 0, 0.5, 0], ["Ni", "4d", 0, 0.5, 0.25], ["Ni", "4e", 0, 0, 0.1235], ["Si", "4e", 0, 0, 0.3724]], "relaxed_in": "r²SCAN", "starting_structure": "a calculated one from the Alexandria database"}, "values": {"sites": {"Ni1": {"Vzz_1e21_V_per_m2": -4.66, "asymmetry": 0.32, "Vzz_axis": "at right angles to c", "isotope": "61Ni", "quadrupole_coupling_size_MHz": 18.2, "highest_NQR_line_MHz": 9.27}, "Ni2": {"Vzz_1e21_V_per_m2": 1.97, "asymmetry": 0.0, "Vzz_axis": "along c", "isotope": "61Ni", "quadrupole_coupling_size_MHz": 7.71, "highest_NQR_line_MHz": 3.85}, "Ni3": {"Vzz_1e21_V_per_m2": -4.62, "asymmetry": 0.0, "Vzz_axis": "along c", "isotope": "61Ni", "quadrupole_coupling_size_MHz": 18.1, "highest_NQR_line_MHz": 9.05}, "Si": {"Vzz_1e21_V_per_m2": -0.24, "asymmetry": 0.0}}}, "ground_state": {"method": "r²SCAN", "program": "our DFT code", "energy_above_hull_meV_per_atom": 50, "magnetic_order": "ferromagnetic", "kind_of_order_is_decided_in_this_method": false}, "notes_on_the_results": {"notes": ["By Löwdin's projections, Ni1's d orbitals hold 8.87 electrons, and dxy + dx²−y² − (dxz + dyz)/2 − dz² is −0.03, with z along the axis of Vzz; Ni2's d orbitals hold 8.88 electrons, and dxy + dx²−y² − (dxz + dyz)/2 − dz² is +0.01, with z along the axis of Vzz; Ni3's d orbitals hold 8.88 electrons, and dxy + dx²−y² − (dxz + dyz)/2 − dz² is −0.05, with z along the axis of Vzz. These counts move charge from anions to cations, so they compare only between sites with like neighbours, and to about 0.03 electron. A positive imbalance makes Vzz more positive, but uneven p orbitals, which aren't counted, often outweigh it.", "The gradient at Ni1, Ni2 and Ni3 is less sure than the known error says. In our repeats of gradients over 0.3 × 10²¹ V/m² that passed our other checks, our DFT code's and VASP's sizes differed by over a quarter at 17 of 48 sites of Ni and 12 of 44 of Ir, against 4% of all others.", "At Si, a coarser mesh of k-points may change the gradient by up to a quarter, or by 0.04 × 10²¹ V/m² where it is small.", "The remaining notes are on the crystal's structure and ground state.", "The crystal lies 50 meV per atom above another structure of this formula, one from the Materials Project in space group Pm-3m.", "The magnetic order is undecided, since the lowest states are too close to rank with confidence. DFT often gives a metal weak moments that the real one lacks, so this one's may not be real."]}, "run_times": {"this_property": ["Our DFT code, r²SCAN single point with electric field gradients, 2 runs (8 atoms, spin-polarised): 31 s (2,352 k-points) and 59 s (4,608 k-points) on 16 vCPUs (AMD EPYC).", "Our DFT code, r²SCAN single point (8 atoms, 1,125 k-points, spin-polarised): 1.7 min on 4 vCPUs (AMD EPYC).", "Together these used 31 vCPU-minutes."]}}